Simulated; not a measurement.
{"formula": "CsSr2Nb3O10", "space_group": "P4/mmm", "property": "infrared spectrum", "method": {"name": "r²SCAN, from the harmonic vibrations at Γ and the Born charges", "program": "dft", "known_error": "In our tests of r²SCAN on 200 measured infrared and Raman lines of 41 crystals, half of the frequencies were within 1.6% and nine in ten within 7%, soft ones worst, but no intensity was compared with a measurement."}, "notes": ["By symmetry, the optical modes are 5A1g + B1g + 6Eg, seen in Raman spectra alone; 7A2u + 9Eu, seen in infrared spectra alone; and 2B2u, seen in neither.", "Only a few kinds of bond are examined in naming a mode's motion, so it may also stretch others.", "The lines are at their harmonic, transverse frequencies, and a negative one is imaginary. Stability away from Γ wasn't calculated. Intensities are areas, averaged over directions and for a mole of the formula as it's written. A relative one has the largest as 100, and is null where symmetry forbids the line. Brackets give the direction of the field that is absorbed. Only the main shares of the kinetic energy are given.", "The remaining notes are on the crystal's structure and ground state.", "The gap in r²SCAN is typically 20 to 30% too narrow, by our tests."], "structure": {"cell": {"a": 3.944, "c": 15.415}, "sites": [["Cs", "1a", 0, 0, 0], ["Sr", "2g", 0, 0, 0.3562], ["Nb", "1d", 0.5, 0.5, 0.5], ["Nb", "2h", 0.5, 0.5, 0.2178], ["O", "2e", 0, 0.5, 0.5], ["O", "2h", 0.5, 0.5, 0.1036], ["O", "2h", 0.5, 0.5, 0.3736], ["O", "4i", 0, 0.5, 0.2443]], "relaxed_in": "r²SCAN", "starting_structure": "a calculated one from the Materials Project"}, "values": {"infrared_active_lines": 16, "strongest_line_cm-1": 175, "its_intensity_km_per_mol": 6689, "total_intensity_km_per_mol": 24104, "highest_polar_longitudinal_frequency_cm-1": 940, "lines": [{"frequency_cm-1": -32, "symmetry": "Eu (⊥ c)", "relative_intensity": 65, "raman_active": false, "kinetic_energy": "O 77%"}, {"frequency_cm-1": 46, "symmetry": "Eu (⊥ c)", "relative_intensity": 2, "raman_active": false, "kinetic_energy": "Cs 79%"}, {"frequency_cm-1": 55, "symmetry": "A2u (∥ c)", "relative_intensity": 2, "raman_active": false, "kinetic_energy": "Cs 79%"}, {"frequency_cm-1": 58, "symmetry": "Eg", "relative_intensity": null, "raman_active": true, "kinetic_energy": "Nb 46%, Sr 39%, O 16%"}, {"frequency_cm-1": 87, "symmetry": "Eu (⊥ c)", "relative_intensity": 0, "raman_active": false, "kinetic_energy": "Nb 82%, O 16%"}, {"frequency_cm-1": 97, "symmetry": "A1g", "relative_intensity": null, "raman_active": true, "kinetic_energy": "Nb 48%, Sr 27%, O 25%"}, {"frequency_cm-1": 120, "symmetry": "Eg", "relative_intensity": null, "raman_active": true, "kinetic_energy": "Sr 56%, Nb 38%"}, {"frequency_cm-1": 132, "symmetry": "Eu (⊥ c)", "relative_intensity": 14, "raman_active": false, "kinetic_energy": "Sr 52%, Nb 40%"}, {"frequency_cm-1": 152, "symmetry": "A2u (∥ c)", "relative_intensity": 0, "raman_active": false, "kinetic_energy": "Nb 65%, O 30%"}, {"frequency_cm-1": 166, "symmetry": "A2u (∥ c)", "relative_intensity": 1, "raman_active": false, "kinetic_energy": "Sr 68%, Nb 20%"}, {"frequency_cm-1": 175, "symmetry": "Eu (⊥ c)", "relative_intensity": 100, "raman_active": false, "kinetic_energy": "O 81%, Nb 16%"}, {"frequency_cm-1": 176, "symmetry": "A1g", "relative_intensity": null, "raman_active": true, "kinetic_energy": "Sr 70%, Nb 24%"}, {"frequency_cm-1": 196, "symmetry": "Eg", "relative_intensity": null, "raman_active": true, "kinetic_energy": "O 86%", "motion": "stretches Nb–O"}, {"frequency_cm-1": 223, "symmetry": "Eu (⊥ c)", "relative_intensity": 0, "raman_active": false, "kinetic_energy": "O 94%"}, {"frequency_cm-1": 224, "symmetry": "Eg", "relative_intensity": null, "raman_active": true, "kinetic_energy": "O 93%"}, {"frequency_cm-1": 233, "symmetry": "Eu (⊥ c)", "relative_intensity": 5, "raman_active": false, "kinetic_energy": "O 97%"}, {"frequency_cm-1": 240, "symmetry": "B2u", "relative_intensity": null, "raman_active": false, "kinetic_energy": "O 100%"}, {"frequency_cm-1": 301, "symmetry": "B1g", "relative_intensity": null, "raman_active": true, "kinetic_energy": "O 100%"}, {"frequency_cm-1": 302, "symmetry": "Eg", "relative_intensity": null, "raman_active": true, "kinetic_energy": "O 100%"}, {"frequency_cm-1": 302, "symmetry": "B2u", "relative_intensity": null, "raman_active": false, "kinetic_energy": "O 100%"}, {"frequency_cm-1": 399, "symmetry": "A2u (∥ c)", "relative_intensity": 14, "raman_active": false, "kinetic_energy": "O 74%, Nb 25%"}, {"frequency_cm-1": 433, "symmetry": "A2u (∥ c)", "relative_intensity": 6, "raman_active": false, "kinetic_energy": "O 84%"}, {"frequency_cm-1": 462, "symmetry": "A1g", "relative_intensity": null, "raman_active": true, "kinetic_energy": "O 86%"}, {"frequency_cm-1": 528, "symmetry": "Eu (⊥ c)", "relative_intensity": 44, "raman_active": false, "kinetic_energy": "O 99%", "motion": "stretches Nb–O"}, {"frequency_cm-1": 529, "symmetry": "Eg", "relative_intensity": null, "raman_active": true, "kinetic_energy": "O 99%", "motion": "stretches Nb–O"}, {"frequency_cm-1": 602, "symmetry": "Eu (⊥ c)", "relative_intensity": 54, "raman_active": false, "kinetic_energy": "O 99%", "motion": "stretches Nb–O"}, {"frequency_cm-1": 636, "symmetry": "A2u (∥ c)", "relative_intensity": 41, "raman_active": false, "kinetic_energy": "O 83%, Nb 16%", "motion": "stretches Nb–O"}, {"frequency_cm-1": 728, "symmetry": "A1g", "relative_intensity": null, "raman_active": true, "kinetic_energy": "O 99%", "motion": "stretches Nb–O"}, {"frequency_cm-1": 900, "symmetry": "A2u (∥ c)", "relative_intensity": 12, "raman_active": false, "kinetic_energy": "O 86%", "motion": "stretches Nb–O"}, {"frequency_cm-1": 943, "symmetry": "A1g", "relative_intensity": null, "raman_active": true, "kinetic_energy": "O 85%, Nb 15%", "motion": "stretches Nb–O"}]}, "ground_state": {"method": "r²SCAN", "program": "dft", "energy_above_hull_meV_per_atom": 0, "magnetic_order": "none"}, "notes_on_the_results": {"notes": ["The Born charges, as means over directions and each element's atoms, are 1.53 for Cs, 2.40 for Sr, 6.90 for Nb and −2.71 for O. A line's dipole needn't follow from the mean Born charges, since their principal values run from 5.35 to 8.35 for Nb and from −6.34 to −1.14 for O."]}, "run_times": {"this_property": ["r²SCAN DFPT Γ-point phonons, permittivity and Born charges with their ground state (16 atoms, 64 k-points, further k-points of its own for the field's response): 43 s on 16 vCPUs (AMD EPYC)."]}}